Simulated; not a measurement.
{"formula": "C8H8Cl2CuN4O8", "space_group": "C2/c", "property": "relaxed structure and formation energy", "method": {"name": "r²SCAN+rVV10", "program": "dft", "known_error": "On molecular and organic crystals with hydrogen in our tests, none with a Hubbard U, it put 14 formation energies 0.1 eV per atom below their measured enthalpies, and made volumes 5% too small, on average. Its competing phases and elements may have used any of our builds. Put on one zero, their energies agreed within 0.13 meV per atom in nine of ten, but about one magnetic run in fifty ended in another state."}, "notes": ["The hull is built from a list of measured and predicted phases of these elements, in the same method. Most of those were relaxed by a learned potential and then loosely by DFT, which in a few left the potential's cell as it was.", "In our tests the cohesive energies of 22 transition metals missed by 0.4 eV per atom on average, and a compound carries its elements' errors in proportion.", "The formation energy leaves out zero-point energy, which matters with so much hydrogen.", "An organic compound can lie far above the hull and still keep, since its bonds change only over high barriers.", "The groups are judged by their atoms' distances, and leave out bonds to metals.", "A label such as C1 counts that element's sites, in the structure's order.", "The formation energy is relative to fcc Cu, graphite, O₂ molecules, N₂ molecules, H₂ molecules and Cl₂ molecules.", "Our list of phases has no other structure of this formula, so none was compared.", "r²SCAN binds monovalent Cu in oxides too weakly against divalent Cu and the metal, by about 0.1 eV for each Cu atom in our test against measurement. So it makes Cu₂O unstable against CuO and Cu, though the real one is stable.", "Without a U, the gap in r²SCAN+rVV10 of a compound with moments on an open d shell can be several times too narrow.", "r²SCAN+rVV10 can choose the wrong magnetic order, or give one to a crystal that really has none."], "caution": "Some of these results are doubtful; see the notes after them.", "values": {"formation_energy_eV_per_atom": -0.064, "energy_above_hull_meV_per_atom": 748, "cohesive_energy_eV_per_atom": 4.23, "band_gap_eV": 1.69, "density_g_per_cm3": 2.2, "volume_Å3_per_atom": 10.3, "magnetic_order": "antiferromagnetic", "kind_of_order_is_decided_in_this_method": true, "net_moment_μB_per_formula_unit": 0.0, "covalent_groups_of_non_metals_per_formula_unit": {"C4H4N2": 2, "ClO4": 2}, "dimensions_of_bonding": 2, "is_polar": false, "nearest_neighbours_Å": {"C–H": 1.08, "C–N": 1.34, "O–Cl": 1.44, "Cu–N": 2.04}, "neighbours": {"Cu": "4 N at 2.04 Å and 2 O at 2.36 Å [CuN₄O₂ octahedron, uneven bonds]", "C1, C2, C3 and C4": "1 H at 1.08 Å, 1 N at 1.34 Å and 1 C at 1.39 Å (N–C–C 121 to 122°)", "O1, O3 and O4": "1 Cl at 1.44 to 1.45 Å", "O2": "1 Cl at 1.46 Å and 1 Cu at 2.36 Å (Cl–O–Cu 154°)", "N1 and N2": "2 C at 1.34 Å (118° apart) and 1 Cu at 2.04 Å", "H1, H2, H3 and H4": "1 C at 1.08 Å", "Cl": "4 O (1 at 1.44, 2 at 1.45 and 1 at 1.46 Å)"}, "lowest_mixture_of_other_formulas": [{"formula": "CO2", "space_group": "Pa-3", "share_of_atoms": 0.387, "formation_energy_eV_per_atom": -1.384, "structure_is_from": "the Materials Project"}, {"formula": "NH4Cl", "space_group": "P-43m", "share_of_atoms": 0.387, "formation_energy_eV_per_atom": -0.706, "structure_is_from": "the Materials Project"}, {"formula": "C", "share_of_atoms": 0.129}, {"formula": "N2", "space_group": "P4_2/mnm", "share_of_atoms": 0.065, "formation_energy_eV_per_atom": -0.047, "structure_is_from": "the Materials Project"}, {"formula": "Cu", "share_of_atoms": 0.032}], "energy_above_that_mixture_meV_per_atom": 748}, "structure": {"cell": {"a": 13.728, "b": 9.62, "c": 9.766, "beta": 97.97}, "sites": [["Cu", "4e", 0, 0.2501, 0.25], ["C", "8f", 0.0728, 0.0117, 0.4225], ["C", "8f", 0.0764, 0.0858, 0.0276], ["C", "8f", 0.0773, 0.4803, 0.4324], ["C", "8f", 0.0793, 0.4209, 0.0361], ["O", "8f", 0.1571, 0.2274, 0.615], ["O", "8f", 0.1735, 0.2601, 0.2942], ["O", "8f", 0.2061, 0.2452, 0.8567], ["O", "8f", 0.2258, 0.4377, 0.7127], ["N", "8f", 0.0021, 0.4009, 0.1033], ["N", "8f", 0.0036, 0.0981, 0.1045], ["H", "8f", 0.1328, 0.0199, 0.3618], ["H", "8f", 0.1397, 0.1528, 0.0489], ["H", "8f", 0.1403, 0.4646, 0.3791], ["H", "8f", 0.1452, 0.3612, 0.0661], ["Cl", "8f", 0.2272, 0.2873, 0.7216]], "relaxed_in": "r²SCAN+rVV10", "before_relaxation": {"source": "a measured one, of the deuterated compound, from the Crystallography Open Database", "space_group": "C2/c", "cell": {"a": 14.045, "b": 9.759, "c": 9.8, "beta": 96.49}, "sites": [["Cu", "4e", 0, 0.2499, 0.25], ["C", "8f", 0.0722, 0.013, 0.4218], ["C", "8f", 0.0748, 0.0846, 0.0249], ["C", "8f", 0.0763, 0.4782, 0.4322], ["C", "8f", 0.078, 0.4232, 0.0335], ["O", "8f", 0.1696, 0.2073, 0.6195], ["O", "8f", 0.1695, 0.2582, 0.2862], ["O", "8f", 0.2076, 0.2436, 0.8566], ["O", "8f", 0.2212, 0.4246, 0.7024], ["N", "8f", 0.0016, 0.4002, 0.102], ["N", "8f", 0.0027, 0.0987, 0.1031], ["H", "8f", 0.1242, 0.0195, 0.3679], ["H", "8f", 0.129, 0.1431, 0.0407], ["H", "8f", 0.1314, 0.4653, 0.3856], ["H", "8f", 0.1344, 0.3703, 0.0554], ["Cl", "8f", 0.2303, 0.2787, 0.7219]]}}, "measured": ["Measured at 163 K: a = 14.045 Å, b = 9.759 Å, c = 9.800 Å and β = 96.49° (Inorganic Chemistry, 2007; COD 4307651). That crystal had deuterium in place of hydrogen. The relaxed volume is 4.3% smaller. In the measured cell, the relaxed fractional coordinates put every atom within 0.27 Å of its measured place."], "notes_on_the_results": {"notes": ["DFT reaches this structure both by itself and after a learned potential has taken the relaxation's first steps. No distortion of lower symmetry was looked for, except any that an order of spins or orbitals brings, so the crystal may be unstable against one.", "Through its 2 O and 4 N, Cu shares corners with 2 Cl. Through its 4 O, Cl shares a corner with 1 Cu. That count leaves out C.", "The strongest bonds, judged by their lengths, form layers, and the shortest contact between those is O–H at 2.33 Å. Between atoms other than H it is C–O at 2.81 Å.", "Whether the band gap is direct is left open, since the calculated cell is nearly 2 copies of a smaller one, whose bands it folds together."]}, "run_times": {"relaxation_and_ground_state": ["The learned potential PET-MAD, first guess at the structure, which DFT may not use (62 atoms): 80 s on 4 vCPUs (AMD EPYC).", "r²SCAN+rVV10 single point, 14 runs: from 10 s (62 atoms, 12 k-points, light settings) to 30 s (124 atoms, 9 k-points, spin-polarised, light settings) on 16 vCPUs (AMD EPYC), summing to 4.2 min.", "r²SCAN+rVV10 relaxation, 4 runs (62 atoms, spin-polarised): from 35 s (12 k-points, 7 steps) to 92 s (72 k-points, 3 steps) on 16 vCPUs (AMD EPYC), summing to 3.7 min.", "r²SCAN+rVV10 single point with band energies, 2 runs (62 atoms, 72 k-points, spin-polarised): 2.4 min (bands at 53 k-points) and 2.5 min (bands at 60 k-points) on 16 vCPUs (AMD EPYC).", "Together these used 3.5 vCPU-hours."]}}